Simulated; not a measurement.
{"formula": "C7H6Cl2OS", "space_group": "P2_12_12_1", "property": "refractive index and optical absorption", "method": {"name": "r²SCAN+rVV10 by independent particles, moved to HSE06's gap, without excitons, local fields, phonons or spin–orbit coupling", "program": "dft", "known_error": "In our tests on three crystals of molecules or rare-gas atoms the refractive index was 6 to 9% too high, partly because their relaxed cells are denser than the measured ones."}, "notes": ["Local fields, which are strong in a molecule or a molecular ion, would lower the index most along its bonds, and can halve the birefringence, though they hardly changed a carbonate's.", "The onsets rest on HSE06's gap, which is too narrow in such crystals, and leave out excitons, which lower a real edge and so take back much of that error, or reverse it. In our two tests, that gap lay 0.3 and 0.4 eV above the measured edge of absorption.", "Coordinates of k are in the reciprocal axes of the conventional cell.", "The remaining notes are on the crystal's structure and ground state.", "In a crystal of molecules, the gap in r²SCAN+rVV10 was typically 35 to 45% narrower than by G₀W₀ in our tests."], "values": {"refractive_index_at_long_wavelengths": 1.79, "electronic_permittivity": 3.2, "refractive_index_at_589_nm": 1.83, "refractive_index_at_589_nm_by_polarisation": {"along a": 1.77, "along b": 1.82, "along c": 1.91}, "birefringence_at_long_wavelengths": 0.127, "birefringence_at_589_nm": 0.142, "abbe_number": 25, "onset_of_direct_absorption_at_1_per_μm_eV": 4.53, "onset_above_band_gap_eV": 0.07, "onset_of_direct_absorption_at_10_per_μm_eV": 4.6, "direct_absorption_at_589_nm_per_μm": 0, "efficiency_of_an_ideal_solar_cell_0.5_μm_thick_by_direct_absorption_percent": 0.0}, "structure": {"cell": {"a": 4.491, "b": 9.126, "c": 20.335}, "sites": [["C", "4a", 0.0444, 0.1195, 0.4124], ["C", "4a", 0.0657, 0.8543, 0.4232], ["C", "4a", 0.1526, 0.9937, 0.4426], ["C", "4a", 0.1343, 0.34, 0.1286], ["C", "4a", 0.156, 0.605, 0.1391], ["C", "4a", 0.2244, 0.4817, 0.2898], ["C", "4a", 0.2395, 0.4653, 0.1595], ["H", "4a", 0.1141, 0.2265, 0.4294], ["H", "4a", 0.0636, 0.3922, 0.2879], ["H", "4a", 0.1527, 0.7585, 0.448], ["H", "4a", 0.1262, 0.5894, 0.2827], ["H", "4a", 0.2106, 0.2331, 0.1446], ["H", "4a", 0.248, 0.701, 0.1631], ["O", "4a", 0.0825, 0.209, 0.7676], ["S", "4a", -0.0008, 0.551, 0.7256], ["Cl", "4a", 0.0876, 0.5219, 0.8668], ["Cl", "4a", 0.1001, 0.9884, 0.0076]], "relaxed_in": "r²SCAN+rVV10", "starting_structure": "a measured one from the Crystallography Open Database"}, "ground_state": {"method": "r²SCAN+rVV10", "program": "dft", "energy_above_hull_meV_per_atom": 262, "magnetic_order": "none"}, "notes_on_the_results": {"notes": ["Every transition is moved up by 0.87 eV, which makes the least direct gap 4.48 eV, as in HSE06. The band gap in HSE06 is 4.45 eV, and without phonons nothing is absorbed between the two.", "The transition across r²SCAN+rVV10's least direct gap, at a point near k = (0.46, 0, 0), is weak: its Kane energy 2|p|²/m is 0.06 eV, as a mean over polarisations (0.05 along a, 0.01 along b and 0.13 along c). That is summed over the 2 transitions within about 0.03 eV of the lowest. The first transition at that point whose mean Kane energy is 1 eV or more lies 0.15 eV higher.", "Some polarisation reaches 1 per μm at 4.51 eV, and at 4.68 eV all of them do, a spread of 0.17 eV. By axis, it is first reached at 4.53 eV along a, 4.68 eV along b and 4.51 eV along c.", "Up to 11 eV, the mean ε₂, smoothed by 0.1 eV, has peaks of 2.5 at 4.8 eV, 5.0 at 5.9 eV and 3.3 at 10.6 eV.", "The remaining notes are on the crystal's structure and ground state.", "Its volume ends 6% smaller than in the measured structure from which it began. The calculation leaves out thermal and zero-point expansion."]}, "run_times": {"this_property": ["HSE06 single point with band energies (68 atoms, 10 k-points, bands at 8 k-points): 97 s on 32 vCPUs (Intel Xeon).", "r²SCAN+rVV10 single point with independent-particle optics (68 atoms, 20 k-points, 10-point k-mesh for the optics, 306 bands, k·p interpolation between the k-points): 85 s on 16 vCPUs (Intel Xeon).", "r²SCAN+rVV10 single point with independent-particle optics (68 atoms, 20 k-points, 1 k-point for the optics, 110 empty bands): 80 s on 16 vCPUs (Intel Xeon).", "Together these used 96 vCPU-minutes."]}}